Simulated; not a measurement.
{"property": "migration barrier of a dopant or an impurity", "host": "ZnSe", "host_structure": "zinc-blende", "guest": "N", "defect": "interstitial N", "charge": 0, "unpaired_electrons": 1, "choice_of_charge": "A rough first look in r²SCAN tried the charges +3, +1, 0 and −1. This one was taken as the lowest of those over part of the gap. It needn't be the stable one at a given Fermi level.", "definition": "The highest point of the lowest path that was found on which the guest can travel without end in at least one direction, counted from the defect's lowest form (a form is a relaxed local minimum), at a fixed charge and spin. As for diffusion in equilibrium, the path needn't pass through that form, though a guest that starts there has to get out of it first. The guest may take a host atom's site while that atom stays beside it (within 3.3 Å for the lowest form, unless the path has a lower one, and about 4.7 Å on the way, or 0.3 Å more in the larger cell). It leaves out the energy to form the defect, and any trapping at others.", "method": "Plane-wave PAW DFT in our DFT code, on the host's r²SCAN lattice, with the supercell fixed and all atoms free. Forms were relaxed from many starts and joined by climbing-image elastic bands, in r²SCAN at 420 eV, in 64 sites with 2×2×2 k-points. The search then went on from its low forms and hops in 128 sites with one mean-value k-point. In all it took 72 relaxations and 44 bands in r²SCAN. r²SCAN's barrier is from single points on the deciding structures, at 520 eV with 2×2×2 k-points. HSE06's adds to each of those the change from r²SCAN to HSE06 in the 64-site cell, where both relaxed the forms and the bands. HSE06 had no search of its own. The number of unpaired electrons was held, and a path on which it changes could be lower. There is no zero-point, thermal, spin–orbit or added dispersion term.", "known_errors": "Against measured barriers of interstitials, r²SCAN missed 13 in covalent semiconductors, mostly silicon, by 0.11 eV on average (at worst 0.75 too low); 5 of H, Li and He in TiO₂, SnO₂ and In₂O₃ by 0.42 eV on average (at worst 1.15 too low); and 10 loosely measured ones, most in nitrides, by 0.43 eV on average (at worst 1.15 too low). HSE06 did about as well. None was of a halogen or in HfO₂, ZrO₂ or Al₂O₃, and a measured barrier can include trapping or be along a harder direction. The search can miss a lower form or path. A second one, with other random starts and twice the effort, moved 3 of 97 barriers by over 0.1 eV. VASP, on the same structures, came within 0.02 eV of 18 r²SCAN barriers of closed-shell defects in hosts with a gap, on average, and 0.11 at worst.", "migration_barrier_eV": {"r2SCAN": 1.25, "HSE06": 1.37}, "r2SCAN_barrier_is_for_travel": "in all three dimensions", "directions": {"about": "These are r²SCAN's as relaxed, and those by extent count from form A. Directions and planes are in the conventional cell, and stand for their equivalents, which together may span more dimensions than one path does. All but the lowest had a lighter search, and so are upper bounds.", "r2SCAN_barriers_by_extent_of_travel_eV": {"in all three dimensions": 1.25}}, "path": {"about": "Structures and energies here are r²SCAN's as relaxed, before the final single points, and energies count from form A. A letter stands for all of a form's copies by symmetry, and a hop may be taken either way. Up to five of the lowest forms are listed, with those on the path. Other atoms than those named may lie well off their sites.", "forms": {"A": {"r2SCAN_energy_eV": 0.0, "is": "N between the sites. Nearest to the guest are 1 Se at 1.83 Å and 2 Zn at 1.95 to 1.98 Å."}, "B": {"r2SCAN_energy_eV": 0.33, "is": "N between the sites. Nearest to the guest are 1 Se at 1.81 Å and 1 Zn at 1.90 Å."}, "C": {"r2SCAN_energy_eV": 1.84, "is": "N between the sites. Nearest to the guest are 3 Zn at 2.09 to 2.18 Å."}}, "hops": [{"hop": 1, "between": ["A", "A"], "largest_moves": "N by 2.6 Å", "r2SCAN_energies_along_it_eV": [0.0, 0.17, 0.44, 1.25, 0.7, 0.36, 0.06, 0.01], "is_the_highest": true}, {"hop": 2, "between": ["A", "A"], "largest_moves": "N by 1.5 Å and Se by 1.4 Å", "r2SCAN_energies_along_it_eV": [0.01, 0.04, 0.09, 0.33, 0.23, 0.01]}], "a_sequence_of_hops_that_repeats": [1, 2], "at_the_highest_saddle": "Nearest to the guest are 1 Zn at 1.89 Å and 2 Se at 2.19 to 2.20 Å."}, "r2SCAN_as_relaxed_by_sites_in_the_supercell_eV": {"64": 1.25, "128": 1.25, "64, for the larger cell's form and saddle": 1.25}, "structures": {"about": "The cells are the host's r²SCAN ones. The atoms are those within 4.5 Å of the guest, in Å from it, as r²SCAN relaxed them. The saddle needn't lie beside the lowest form.", "space_group": "F-43m (216)", "conventional_cell_ang": [[5.666, 0.0, 0.0], [0.0, 5.666, 0.0], [0.0, 0.0, 5.666]], "supercell_ang": [[0.0, 11.332, 11.332], [11.332, 0.0, 11.332], [11.332, 11.332, 0.0]], "lowest_form": ["N 0.00 0.00 0.00", "Se -0.36 -0.29 1.77", "Zn 1.31 1.34 -0.53", "Zn -1.32 -1.30 -0.72", "Se 2.85 0.00 -1.87", "Se -0.04 2.89 -1.86", "Zn 1.56 -1.49 2.69", "Se 0.05 -2.88 -1.92", "Se -2.90 0.08 -1.90", "Zn -1.53 1.64 2.69", "Zn 1.45 -1.41 -3.30", "Zn -1.45 1.48 -3.29", "Se -2.76 -2.73 0.90", "Se 2.72 2.75 0.98", "Se 2.81 -2.78 1.04", "Se -2.83 2.86 1.04", "Zn 1.40 -4.22 -0.39", "Zn 4.24 -1.38 -0.40"], "highest_saddle": ["N 0.00 0.00 0.00", "Zn 0.29 -1.85 -0.29", "Se -1.09 0.23 -1.88", "Se 1.90 0.24 1.10", "Zn -2.45 1.55 -0.36", "Zn 0.37 1.55 2.46", "Se -1.05 2.96 1.06", "Se -1.16 -3.02 1.16", "Zn 0.40 1.56 -3.25", "Zn 3.26 1.56 -0.39", "Zn -2.44 -1.35 2.44", "Se 1.81 -2.85 -1.80", "Se 1.80 2.94 -1.79", "Se -3.84 0.07 1.03", "Se -1.02 0.07 3.85", "Zn -2.44 -1.36 -3.20", "Zn 3.20 -1.35 2.45", "Zn 0.37 4.34 -0.37"]}, "warnings_in_any_run_including_those_set_aside": {"cutoff_below_recommended": "The cutoff of 420 eV is below the recommended 500 eV.", "changed_spin": "The magnetic moment of an atom or the cell changed by 0.3 Bohr magnetons between two SCF runs.", "neb_end_point": "The last end point has a residual force of 0.123 eV/Å, so the barrier from this end point is underestimated.", "barrier_in_doubt": "The path is highest at an end point, so it has no barrier, to the accuracy of force_tolerance."}, "run_times": ["a first look at one charge, with several r²SCAN relaxations side by side, in our DFT code (65 atoms): 2,381 s on 16 vCPUs (AMD EPYC).", "a stretch of the search, which is many r²SCAN relaxations and elastic bands, in our DFT code, 6 runs (65 to 129 atoms): 2,314 to 6,570 s each on 32 vCPUs (AMD EPYC).", "r²SCAN single point, in our DFT code, 2 runs (65 atoms): 78 to 85 s each on 16 vCPUs (AMD EPYC).", "r²SCAN single point, at the higher cutoff and on the finer mesh, in our DFT code, 2 runs (129 atoms): 348 to 451 s each on 16 vCPUs (AMD EPYC).", "relaxations in r²SCAN and then in HSE06, in our DFT code (65 atoms): 831 s on 16 vCPUs (AMD EPYC).", "elastic bands in r²SCAN and then in HSE06, with their ends' relaxations, in our DFT code (65 atoms): 2,394 s on 32 vCPUs (AMD EPYC).", "HSE06 single point, in our DFT code (65 atoms): 662 s on 16 vCPUs (AMD EPYC)."]}